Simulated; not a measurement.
{"formula": "HgGeSb2", "space_group": "I-42d", "property": "electron–phonon coupling and superconductivity", "method": {"name": "An attempt at harmonic phonons and their coupling to the electrons by linear response in PBEsol, with spin–orbit coupling, and then at the isotropic Eliashberg equations, with an assumed μ* of 0.13, the conventional value (arXiv:cond-mat/9604124), which we take at the phonons' root mean square energy", "program": "dft"}, "notes": ["The second relaxation and the linear response have no dispersion forces.", "The second relaxation has no spin–orbit coupling.", "It's in PBEsol since we don't run r²SCAN's linear response with spin–orbit coupling."], "caution": "Some of these results are doubtful; see the notes after them.", "structure": {"cell": {"a": 6.351, "c": 12.296}, "sites": [["Hg", "4a", 0, 0, 0], ["Ge", "4b", 0, 0, 0.5], ["Sb", "8d", 0.2674, 0.25, 0.125]], "relaxed_in": "r²SCAN+rVV10", "starting_structure": "a calculated one from the Alexandria database"}, "values": {"electron_phonon_coupling_lambda": null, "superconducting_temperature_K": null}, "ground_state": {"method": "r²SCAN+rVV10", "program": "dft", "energy_above_hull_meV_per_atom": 97, "magnetic_order": "none"}, "notes_on_the_results": {"notes": ["No value is given. It is a semimetal or a poor metal, with a plasma energy of 1.5 eV in PBEsol, whose few carriers depend too much on the functional and the mesh.", "The run for the linear response has 3.4 times as many states at the Fermi level as the ground state's, so its coupling could be that of another state. Relaxed again, its volume is the same. The run's numbers follow all the same. They may be far off.", "The DFT code relaxed the crystal again in PBEsol, where its volume is the same. Linear response gave its harmonic phonons and their coupling to the electrons, with spin–orbit coupling, on a mesh that stands for a supercell 12 Å wide. The electrons' smearing of 0.4 eV, with which the phonons were calculated, can hide a weak charge-density wave. For the sums over the Fermi surface, the phonons and their coupling were interpolated onto a much denser mesh.", "Coupling: λ = 0.08, with 0.08 states per eV per atom at PBEsol's Fermi level. The phonons that couple have a logarithmic mean of 7.3 meV and a root mean square of 13.2 meV, so λ⟨ω²⟩ = 14 meV². That product goes inversely as the mass of the atoms that move, so it weighs light atoms most, and compares the strength of scattering only between crystals of like masses. The highest phonon is 26.8 meV.", "Phonons under 6.5 meV give half of λ. By wavevector, the 19% of the zone that couples most strongly gives half. The three lowest of the 24 branches give 27%. By the atoms that move, Hg gives 0.03, Ge gives 0.02 and Sb gives 0.04.", "Transition: the isotropic Eliashberg equations give none down to 0.1 K with an assumed repulsion of μ* = 0.13, or even 0.10.", "The coupling makes the electrons 1 + λ = 1.08 times as heavy, and with that their heat capacity over the temperature is γ = 0.80 mJ/(mol K²) per formula unit. The bands alone give a plasma energy of E = 1.5 eV and a Fermi speed of v = 0.58 × 10⁶ m/s, in the mean over directions. With no isotropic transition, no gap, penetration depth or coherence length is given.", "With an eighth of the points on the mesh for the Fermi surface, λ comes out within 1%. The full mesh's density of states is within 3% of the converged one. The phonons' own mesh wasn't refined. The phonons were calculated directly at none of the wavevectors that would double the primitive cell, so an instability there could be missed.", "The remaining notes are on the crystal's structure and ground state.", "The ground state's bands, in r²SCAN+rVV10, touch or overlap only slightly, and that functional can close a real gap."], "on_the_method": {"known_error": "In our tests on 11 heavy superconductors it gave 0.4 to 3.4 times the measured transition temperatures, and typically 0.8 times. Those runs had passed the checks that this one failed."}}, "run_times": {"this_property": ["PBEsol single point, 3 runs (8 atoms): from 5 s (36 k-points) to 23 s (392 k-points) on 4 vCPUs (Intel Xeon), summing to 40 s.", "PBEsol relaxation (8 atoms, 75 k-points, 5 steps): 14 s on 4 vCPUs (Intel Xeon).", "PBEsol+SOC DFPT electron–phonon coupling with its ground state, Boltzmann resistivity and Eliashberg equations (8 atoms, 243 k-points, 9-point q-mesh, 4,608-point fine k- and q-mesh): 8.2 h on 60 vCPUs (Intel Xeon).", "Together these used 489 vCPU-hours."]}}